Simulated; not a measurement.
{"formula": "Cd2B2O5", "space_group": "P-1", "property": "dielectric response", "method": {"name": "r²SCAN perturbation theory, at 0 K", "program": "dft", "known_error": "In our tests against measurements, in r²SCAN, electronic permittivities of main-group and closed-shell compounds were typically 4% too high (65 crystals), and static ones under 20 were 4% off (85, mostly measured at room temperature)."}, "notes": ["The indices and the reflectance, at normal incidence, hold well below the gap and above the vibrations, and the polarisability is by Clausius and Mossotti's relation. A single permittivity is a mean over directions, and the single index and the reflectance follow from the mean electronic permittivity. The principal indices are listed lowest first, and the birefringence is their spread.", "Tensors have x along a and y in the plane of a and b, and a Born tensor is that of the atom at its site's listed position, with a row for each direction of the field. An element's sites are numbered in the structure's order.", "The listed frequencies are harmonic, at Γ and transverse, with each degenerate set given once. Stability away from Γ wasn't calculated.", "The remaining notes are on the crystal's structure and ground state.", "The gap in r²SCAN is typically 20 to 30% too narrow, by our tests."], "values": {"static_permittivity": 8.97, "electronic_permittivity": 3.23, "ionic_permittivity": 5.74, "refractive_index": 1.8, "principal_refractive_indices": [1.732, 1.818, 1.84], "birefringence": 0.108, "reflectance_below_the_gap": 0.081, "electronic_polarisability_Å3_per_formula_unit": 10.7, "static_permittivity_tensor": [[8.9, -1.37, 0.48], [-1.37, 10.1, 0.37], [0.48, 0.37, 7.87]], "electronic_permittivity_tensor": [[3.08, -0.12, 0.09], [-0.12, 3.25, 0.03], [0.09, 0.03, 3.36]], "born_charges_e": [{"site": "Cd1", "mean": 2.42, "tensor": [[2.47, 0.02, 0.02], [0.03, 2.33, -0.16], [0.02, -0.18, 2.45]]}, {"site": "Cd2", "mean": 2.41, "tensor": [[2.5, 0.02, 0], [0.05, 2.31, 0.1], [0, 0.1, 2.41]]}, {"site": "B1", "mean": 2.23, "tensor": [[1.24, -0.65, 0.65], [-0.75, 2.85, 0.5], [0.55, 0.74, 2.59]]}, {"site": "B2", "mean": 2.23, "tensor": [[0.87, -0.7, 0.22], [-0.74, 2.68, 0.13], [0.31, -0.07, 3.13]]}, {"site": "O1", "mean": -1.87, "tensor": [[-1.5, 0.42, 0.03], [0.44, -2.66, -0.19], [0.03, -0.2, -1.46]]}, {"site": "O2", "mean": -1.84, "tensor": [[-1.51, 0.07, -0.22], [0.11, -1.19, 0.05], [-0.19, 0.07, -2.82]]}, {"site": "O3", "mean": -1.88, "tensor": [[-1.46, -0.02, -0.13], [0.02, -1.8, -0.59], [-0.12, -0.56, -2.37]]}, {"site": "O4", "mean": -1.85, "tensor": [[-1.38, 0.23, 0.09], [0.22, -2.11, -0.42], [0.09, -0.47, -2.06]]}, {"site": "O5", "mean": -1.84, "tensor": [[-1.23, 0.62, -0.66], [0.63, -2.41, 0.57], [-0.68, 0.57, -1.87]]}], "infrared_active_frequencies_cm-1": [60, 100, 117, 136, 164, 206, 232, 234, 255, 273, 295, 335, 436, 501, 592, 663, 692, 708, 806, 1009, 1162, 1263, 1341, 1418], "permittivity_that_each_adds": [0.54, 0.21, 0.97, 0.64, 0.01, 1.08, 0.07, 0.54, 0.4, 0.33, 0.1, 0.08, 0.0, 0.01, 0.07, 0.03, 0.08, 0.01, 0.0, 0.03, 0.22, 0.06, 0.23, 0.03], "other_optical_frequencies_cm-1": [61, 70, 83, 90, 112, 129, 153, 159, 222, 229, 242, 276, 278, 315, 326, 443, 496, 603, 661, 694, 708, 811, 1010, 1177, 1263, 1340, 1404], "highest_polar_longitudinal_frequency_cm-1": 1492}, "structure": {"cell": {"a": 3.45, "b": 6.372, "c": 9.965, "alpha": 105.72, "beta": 90.78, "gamma": 91.82}, "sites": [["Cd", "2i", 0.2257, 0.3473, 0.0924], ["Cd", "2i", 0.2495, 0.7764, 0.6255], ["B", "2i", 0.3227, 0.8745, 0.1813], ["B", "2i", 0.3284, 0.3274, 0.656], ["O", "2i", 0.2007, 0.0802, 0.1981], ["O", "2i", 0.2569, 0.2922, 0.5177], ["O", "2i", 0.2713, 0.705, 0.0645], ["O", "2i", 0.2737, 0.524, 0.7495], ["O", "2i", 0.4767, 0.1527, 0.6999]], "relaxed_in": "r²SCAN", "starting_structure": "a measured one from the Crystallography Open Database"}, "ground_state": {"method": "r²SCAN", "program": "dft", "energy_above_hull_meV_per_atom": 0, "magnetic_order": "none"}, "notes_on_the_results": {"notes": ["Of the 5.74 that the ions add to the mean permittivity, 1.08 comes from the vibration at 206 cm⁻¹ (kinetic energy 75% O and 20% Cd), 0.97 from that at 117 cm⁻¹ (67% O and 26% Cd) and 0.64 from that at 136 cm⁻¹ (75% O and 16% Cd). The lowest vibration that adds 0.1 or more is at 60 cm⁻¹ (75% Cd and 24% O), and adds 0.54. The polar vibrations' mean frequency, weighted by what each adds and taken over inverse squares, is 133 cm⁻¹.", "The lowest optical vibration's kinetic energy is 75% Cd and 24% O, and the highest one's 71% B and 29% O.", "The structure's symmetry forbids piezoelectricity."]}, "run_times": {"this_property": ["r²SCAN DFPT Γ-point phonons, permittivity and Born charges with their ground state (18 atoms, 48 k-points, further k-points of its own for the field's response): 6 s on one H100 GPU."]}}